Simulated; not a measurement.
{"formula": "Y6RuI10", "space_group": "P-1", "property": "surface energy and band edges", "of": {"face": "(0 0 1)", "termination": "I, with I at 1.01 Å and I at 1.71 Å beneath it as cut"}, "method": {"name": "r²SCAN+rVV10 on a slab, with HSE06 for the band edges that are marked so", "program": "dft", "known_error": "In our tests on ten faces, ionisation energies were on average 0.4 eV off in HSE06 and 0.8 in r²SCAN, and up to 1.1 and 1.7 too low (MgO), and seven faces' affinities 0.3 and 0.4 eV off on average, and up to 0.9 and 1.2; the surface energy is untested."}, "notes": ["The cut breaks 2.9 Y–I (3.23 Å) bonds per nm², for the two new faces together.", "The slab is bare and stoichiometric. A learned potential (PET-OMat) chose its cut and starting positions, from which r²SCAN+rVV10 relaxed it, with its middle held. A reconstruction may have been missed.", "The values leave out spin–orbit coupling."], "caution": "The crystal's structure or ground state is in some doubt; see the notes after the results.", "values": {"surface_energy_J_per_m2": 0.19, "ionisation_energy_eV": 4.13, "electron_affinity_eV": 3.84, "ionisation_energy_hse06_eV": 4.31, "electron_affinity_hse06_eV": 3.63, "gap_at_face_eV": 0.29, "tensile_surface_stress_averaged_over_directions_N_per_m": 0.0, "outer_atoms_move_out_from_slab_middle_A": {"I": -0.04}}, "structure": {"cell": {"a": 7.628, "b": 9.461, "c": 9.669, "alpha": 107.82, "beta": 97.28, "gamma": 104.98}, "sites": [["Y", "2i", 0.0284, 0.7283, 0.9204], ["Y", "2i", 0.1155, 0.0411, 0.7505], ["Y", "2i", 0.3635, 0.1328, 0.1723], ["Ru", "1a", 0, 0, 0], ["I", "2i", 0.0882, 0.3725, 0.8186], ["I", "2i", 0.2043, 0.7303, 0.6443], ["I", "2i", 0.2721, 0.0919, 0.4682], ["I", "2i", 0.3585, 0.4624, 0.2774], ["I", "2i", 0.4475, 0.8102, 0.0917]], "relaxed_in": "r²SCAN+rVV10", "starting_structure": "a calculated one from the Materials Project", "slab": {"atoms": 51, "thickness_A": 26.9, "surface_cell": {"a": 7.63, "b": 9.46, "gamma": 105.0}}}, "ground_state": {"method": "r²SCAN+rVV10", "program": "dft", "energy_above_hull_meV_per_atom": 0, "magnetic_order": "none"}, "notes_on_the_results": {"notes": ["The band edges in HSE06 rest on its gap for the crystal, of 0.68 eV. In our tests on eight semiconductors of Ru or Ir, HSE06's gaps were 0.3 eV wider than measured on average, and r²SCAN's were the nearer in six.", "The remaining notes are on the crystal's structure and ground state.", "In r²SCAN+rVV10, a gap as narrow as this crystal's is often half the real one, or less."]}, "run_times": {"this_property": ["The learned potential PET-OMat, first guess at the structure, which DFT may not use (17 atoms): 8 s on 4 vCPUs (AMD EPYC).", "The learned potential PET-OMat, screening and relaxations of candidate slabs, 3 runs (at most 128 atoms): from 44 s (1 face) to 4.0 min (20 faces) on 16 vCPUs, summing to 6.6 min.", "r²SCAN+rVV10 relaxation in a fixed cell, 6 runs (cell with vacuum): from 53 s (34 atoms, 9 k-points, 6 steps) to 99 s (51 atoms, 9 k-points, 2 steps) on 16 vCPUs, summing to 7.3 min.", "r²SCAN+rVV10 single point, 12 runs: from 11 s (17 atoms, 56 k-points) to 85 s (51 atoms, 8 k-points, cell with vacuum) on 16 vCPUs, summing to 6.8 min.", "r²SCAN+rVV10 single point with band energies, 4 runs: from 12 s (17 atoms, 36 k-points, bands at 1 k-point) to 1.7 min (51 atoms, 8 k-points, bands at 17 k-points, cell with vacuum) on 16 vCPUs (AMD EPYC), summing to 4.3 min.", "HSE06 single point with band energies (17 atoms, 18 k-points, bands at 6 k-points): 56 s on 32 vCPUs (Intel Xeon).", "HSE06 single point (17 atoms, 18 k-points): 2.6 min on 32 vCPUs (AMD EPYC).", "HSE06 single point with band energies (17 atoms, 18 k-points, bands at 7 k-points): 48 s on 32 vCPUs (AMD EPYC).", "HSE06 single point, 3 runs (34 atoms, 6 k-points, cell with vacuum): 2.3 to 8.1 min each on 16 vCPUs, summing to 13 min.", "Together these used 12 vCPU-hours.", "These runs were for 3 cuts of its faces together."]}}